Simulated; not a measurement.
{"formula": "ThBrF3", "space_group": "Pnma", "property": "orbital make-up of the electronic states", "method": {"name": "r²SCAN, with Löwdin's projections of the states", "program": "our DFT code", "known_error": "In our tests on 61 crystals, our DFT code and VASP agreed within 0.05 eV on a centre and 1 point on a share nine times in ten, but another choice of orbitals often changes a share by 10 to 60% of itself, and typically moves a centre by 0.1 eV, or by 0.3 for an early metal's d and 0.7 for a metal's p."}, "notes": ["Our DFT code projects the states on free atoms' orbitals, made orthogonal by Löwdin's method, and our own script averages over energy, so counts and shares are approximate.", "A shell's centre is the mean energy of the middle 80% of its filled states, over all its element's atoms, and its marks are the means around their 10% and 90% points. Its count includes its share of the bonds, so a formally empty shell has one too.", "What a shell has below the lowest energy that is counted, as in the 2s bands of N, O and F, is left out, so its count can be short.", "Energies are from the valence-band top, and states are counted down to −12 eV. A shell may have gaps between its marks, so its centre is a mean and needn't be a level. Weight in a distant band can pull a mark far out, and the centre too.", "The shares of the highest filled and the lowest empty state are means over any states that are degenerate with them. Those within 0.3 eV can differ, since a flatter band nearby can outweigh that state.", "In reality the 5f states of Th are much changed by spin–orbit coupling and by correlation, which are left out, so their figures are only a rough guide.", "The rest of the states lies in shells that aren't named, such as most elements' outer s, or in no orbital, as between the atoms. Most metals' empty p shells aren't projected on, so their neighbours' counts and shares take in part of that weight.", "The d shell of Th is wide enough to take in part of the neighbours' states, so its weight in the filled states can be too high.", "The f shell of Th is empty in the free atom, so its count is mixed in from other states, and its weight in the filled states depends much on the projection.", "r²SCAN puts the empty f levels of Th too low, so their share of the lowest empty states can be too high.", "These states are calculated without spin–orbit coupling, which would split Br 4p, Th 5f and Th 6d.", "The remaining notes are on the crystal's structure and ground state.", "The gap of a halide in r²SCAN is typically 25 to 35% too narrow, by our tests."], "structure": {"cell": {"a": 8.342, "b": 4.015, "c": 10.416}, "sites": [["Th", "4c", 0.1232, 0.25, 0.1515], ["Br", "4c", 0.1759, 0.25, 0.5017], ["F", "4c", 0.0357, 0.25, 0.9319], ["F", "4c", 0.3843, 0.25, 0.2405], ["F", "4c", 0.3566, 0.25, 0.7605]], "relaxed_in": "r²SCAN", "starting_structure": "a calculated one from the Alexandria database"}, "values": {"filled_shells": {"Th 6d": {"electrons_per_atom": 1.2, "centre_eV": -4.64, "lower_mark_eV": -6.0, "upper_mark_eV": -1.1}, "Th 5f": {"electrons_per_atom": 0.5, "centre_eV": -3.84, "lower_mark_eV": -5.6, "upper_mark_eV": -0.9}, "Br 4p": {"electrons_per_atom": 5.3, "centre_eV": -1.03, "lower_mark_eV": -2.3, "upper_mark_eV": -0.3}, "F 2p": {"electrons_per_atom": 5.4, "centre_eV": -4.44, "lower_mark_eV": -5.7, "upper_mark_eV": -3.5}}, "shares_within_0.3_eV_of_the_valence_band_top_percent": {"Br 4p": 87, "F 2p": 7, "Th 6d": 3, "Th 5f": 2, "the rest": 2}, "shares_within_0.3_eV_of_the_conduction_band_bottom_percent": {"Th 5f": 93, "Th 6d": 5, "F 2p": 1, "Br 4p": 1, "the rest": 1}, "shares_of_the_highest_filled_state_percent": {"Br 4p": 84, "F 2p": 10, "Th 6d": 3, "Th 5f": 1, "the rest": 1}, "shares_of_the_lowest_empty_state_percent": {"Th 5f": 79, "Th 6d": 15, "F 2p": 2, "Br 4p": 1, "the rest": 3}}, "ground_state": {"method": "r²SCAN", "program": "our DFT code", "energy_above_hull_meV_per_atom": 0, "magnetic_order": "none"}, "run_times": {"this_property": ["Our DFT code, r²SCAN single point with density of states (20 atoms, 54 k-points, 588-point k-mesh for the density of states): 57 s on 16 vCPUs (Intel Xeon)."]}}